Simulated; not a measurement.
{"formula": "Nb5Ge3", "space_group": "I4/mcm", "property": "relaxed structure and ground state", "method": {"name": "revPBE", "program": "dft", "in_general": "The crystal is relaxed with density functional theory in a plane-wave PAW code, using revPBE, a GGA functional, with spin. DFT starts from a learned potential's guess (PET-MAD or PET-OMat) where that lies near the starting structure, and from the starting structure too where the guess goes far. A few collinear magnetic orders are tried wherever a moment survives, and the relaxation keeps the starting symmetry unless such an order lowers it. All this is at 0 K, for perfectly ordered crystals, without zero-point energy, spin–orbit coupling, a Hubbard U or long-range dispersion forces."}, "values": {"volume_Å3_per_atom": 17.05, "density_g_per_cm3": 8.31, "formation_energy_eV_per_atom": -0.472, "band_gap_eV": 0.0, "magnetic_order": "none"}, "structure": {"cell": {"a": 10.257, "c": 5.186}, "sites": [["Nb", "4b", 0, 0.5, 0.25], ["Nb", "16k", 0.0756, 0.2226, 0], ["Ge", "4a", 0, 0, 0.25], ["Ge", "8h", 0.1656, 0.6656, 0]], "relaxed_in": "revPBE", "starting_structure": "a calculated one from the Materials Project", "before_relaxation": {"space_group": "I4/mcm", "cell": {"a": 10.213, "c": 5.162}, "sites": [["Nb", "4b", 0, 0.5, 0.25], ["Nb", "16k", 0.0757, 0.2223, 0], ["Ge", "4a", 0, 0, 0.25], ["Ge", "8h", 0.1652, 0.6652, 0]]}}, "notes_on_the_results": {"notes": ["Relaxed Nb₅Ge₃: space group I4/mcm, 16 atoms in the primitive cell, 17.05 Å³ per atom, 8.31 g/cm³", "Neighbours: Nb1 has 10 Nb (2 at 2.59 and 8 at 3.22 Å) and 4 Ge at 2.73 Å. Nb2 has 6 Ge at 2.72 to 2.98 Å and 9 Nb at 2.93 to 3.41 Å. Ge1 has 2 Ge at 2.59 Å and 8 Nb at 2.74 Å. Ge2 has 10 Nb (2 at 2.72, 4 at 2.73 and 4 at 2.98 Å).", "Formation energy: −0.472 eV per atom, from bcc Nb (space group Im-3m) and Ge (space group Fd-3m).", "Magnetism: no moments. No lower state came from starting with parallel spins.", "Band gap (revPBE): none, so it is a metal. The density of states at the Fermi level, averaged over about 0.1 eV, is 0.49 per eV per atom."]}, "run_times": {"this_calculation": ["revPBE single point, 5 runs (16 atoms): from 8 s (160 k-points, light settings) to 14 s (160 k-points, spin-polarised, light settings) on 4 vCPUs (AMD EPYC), summing to 57 s.", "revPBE relaxation (16 atoms, 160 k-points, 5 steps): 8 s on 16 vCPUs (AMD EPYC).", "revPBE single point with band energies (16 atoms, 160 k-points, bands at 129 k-points): 12 s on 16 vCPUs (AMD EPYC).", "Together these used 9.1 vCPU-minutes."]}}